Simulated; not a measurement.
{"formula": "TaRhB2", "space_group": "Pnma", "property": "plasma frequency and Fermi velocity", "method": {"name": "r²SCAN", "program": "The DFT code and BoltzTraP2 26.3.1", "known_error": "In our tests on 28 metals, its plasma frequencies missed the measured ones by 13% in the median and were mostly too high, most of all in the magnets Fe and FeSn, at 1.7 and 2.6 times the measured."}, "notes": ["BoltzTraP2 interpolated the bands from 540 irreducible k-points. The sums over the Fermi surface are at 300 K, without spin–orbit coupling. The plasma frequency is Drude's, unscreened. All electrons are taken to have one mean free path λ, which isn't calculated. Correlations that make electrons heavier are left out."], "structure": {"cell": {"a": 6.305, "b": 3.114, "c": 8.665}, "sites": [["Ta", "4c", 0.1258, 0.25, 0.1232], ["Rh", "4c", 0.4968, 0.25, 0.8727], ["B", "4c", 0.1597, 0.25, 0.8414], ["B", "4c", 0.2532, 0.25, 0.4272]], "relaxed_in": "r²SCAN", "starting_structure": "a calculated one from the Alexandria database"}, "values": {"plasma_frequency_eV": 3.23, "rms_fermi_velocity_1e5_m_per_s": 3.09, "resistivity_times_mean_free_path_1e-16_ohm_m2": 15.6, "lowest_plasma_frequency_eV": 2.41, "highest_plasma_frequency_eV": 3.64, "resistivity_times_mean_free_path_along_best_axis_1e-16_ohm_m2": 13.1, "resistivity_times_mean_free_path_along_worst_axis_1e-16_ohm_m2": 24.5}, "ground_state": {"method": "r²SCAN", "program": "dft", "energy_above_hull_meV_per_atom": 113, "magnetic_order": "none"}, "notes_on_the_results": {"notes": ["The plasma frequency is 3.64 eV along b, 3.50 along a and 2.41 along c, with a root mean square of 3.23. On their own k-mesh, these sums have 0.45 states per eV and atom at the Fermi level.", "The resistivity times λ is 13.1 × 10⁻¹⁶ Ω m² along b, 13.3 along a and 24.5 along c, with a harmonic mean of 15.6."]}, "run_times": {"this_property": ["r²SCAN single point with band energies, 5 runs (16 atoms, 270 k-points): from 7 s (bands at 224 k-points) to 33 s (bands at 540 k-points) on 16 vCPUs, summing to 92 s.", "BoltzTraP2, band interpolation and Boltzmann transport, 3 runs (16 atoms, 8 bands): from 3 s (90 irreducible k-points) to 4 s (540 irreducible k-points) on 4 vCPUs (Intel Xeon), summing to 10 s.", "Together these used 25 vCPU-minutes."]}}